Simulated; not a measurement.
{"fragment": "CH3", "formula": "CH3", "covered_by": "tmm*, 2 in the cell, or 2.1 a nm²", "abbreviations": {"tmm": "trimethylenemethane, C4H6"}, "face": "CsCl-type RuSi(110)", "about": "Part of a network of reactions for the thermal atomic layer deposition of RuSi on itself. The slab was cut from the crystal at rev-vdW-DF2's lattice (a = 2.931 Å), and is 6.3 Å thick, with its lowest 50% of atoms held and Ru and Si outermost. In rev-vdW-DF2 it had the lowest surface energy of 8 endings of 5 low-index faces that aren't polar, each in its smallest cell, at chemical potentials midway between those of the film's equilibria with its two neighbouring solids. In rev-vdW-DF2's tests of this slab with Cl, CO and an adatom, a finer k-mesh than the energies' moved an energy of adsorption by up to 0.03 eV (1.5%), a wider cell (where the site was the same) by 0.02 eV (1.1%), and more held layers by 0.04 eV (2.2%), where the percentages are of those energies' mean size. The film is taken to be this form of the crystal, though it may grow in another, or be amorphous.", "method": "Plane-wave PAW DFT in our DFT code. rev-vdW-DF2 made the structures and vibrations, from starts that learned potentials proposed, and r²SCAN+rVV10, optB88-vdW and RPBE are single points on those structures. optB88-vdW is close kin to rev-vdW-DF2, so their agreement shows little. RPBE has no dispersion, so it binds large fragments too weakly, to the slab and to each other. A star marks what is adsorbed. Energies are electronic, with no zero-point energy unless they say so. PET-MAD ran with D3 dispersion. The slab is Ru32Si32, with its lowest 32 atoms held, in a cell of 0.97 nm² by 22.5 Å, with a dipole correction. Its k-mesh is 2×2 shifted for structures and 3×3 for energies, which are extrapolated from a Gaussian smearing of 0.2 eV. Each energy had a search for lower electronic states. rev-vdW-DF2's also tested for a magnet, and the other methods have spin only where it found one. In a bond or a structure the slab's atoms are marked (s) and the layer's (l), and z is from the slab's highest atom under the layer alone. Atoms count as bonded within 1.22 times the sum of their covalent radii plus 0.1 Å, and hollows of different stacking aren't told apart. Wavenumbers are with the slab held still, so by the reduced mass the stretch of a bond to one of its atoms is too low, by up to about half where that atom is much the lighter. The layer is held still too, so the stretch of a heavy atom's bond to one of its light atoms can be several times too low. The layer's copies are spectators, and whatever the equation names is added to them. Every structure has that same count, which stay whole on the slab but are arranged anew, and its energy is taken against the layer alone, as its own search arranged it, which needn't be the lowest way. What is added can squeeze the spectators into the rest of a small cell, which can cost more than on a wide face at this coverage. Only a metal atom that is added, bare or in a complex, may bond to spectators, and not if one of its ligands is their like. Any other bond to one counts as another species, and so as another step. Whether such a layer would form, or last at a process's temperature, isn't tested here.", "the_layer_alone_in_rev-vdW-DF2": {"copies_by_their_bonds": {"C to 1 Ru (×2); C to 1 Si": 2}}, "known_errors": ["Against 9 binding energies of H, O and small molecules on Ru, Rh and Ir, derived from measurements, the mean absolute error was 0.33 eV (29% of the mean size) in rev-vdW-DF2, 0.49 (43%) in r²SCAN+rVV10, 0.33 (29%) in optB88-vdW and 0.29 (25%) in RPBE. In rev-vdW-DF2, all of them were too strong. RPBE's error is mostly that of NH₃ and two alkanes, which it binds too weakly or not at all. In rev-vdW-DF2, 7 differences between them of over 0.2 eV (0.61 on average) were 25% off, and 100% had the right sign. So rev-vdW-DF2 missed our pass mark (0.2 eV and 25%, with differences under 50% off and 85% right in sign). Trends between faces are barely tested. No measured case had a halogen, a precursor or a large ligand, or was on Mo or a compound.", "That check is of clean faces. Among spectators only two values were checked, water's binding among O on Ru and CO's barrier to burning among O on Rh (with 0.44 of a layer, against the measured 0.5), and the mean absolute error was 0.18 eV (20% of the mean size) in rev-vdW-DF2, 0.33 (37%) in r²SCAN+rVV10, 0.18 (21%) in optB88-vdW and 0.27 (30%) in RPBE. These are too few for a pass.", "A lower arrangement may exist. A fragment that is no step's reactant has seldom had such a start.", "Of 161 random states and tops on covered faces, a search twice as long from another seed found one lower by over 0.1 eV for 29 (18%), by 1.12 eV at most, and only a higher one for 25. It found one for 1 of the 2 that had none.", "In 14 random cases with no spin in the narrower cells, VASP's r²SCAN+rVV10 gave the saddles' heights over their two ends within 0.008 eV of this program's on average (1.0% of their mean size), and 0.04 eV at worst."], "search": "The learned potential PET-MAD relaxed 72 starts, and then 32 changes to the lowest. Some were set aside, as a spectator broke up (8 starts); it bonded to a spectator (6 starts). Another learned potential relaxed the lowest again. DFT relaxed 5 of the proposed structures.", "reaction": "CH3(g) → CH3*", "its_energy_eV": {"covered": {"rev-vdW-DF2": -1.9, "r²SCAN+rVV10": -1.74, "optB88-vdW": -1.89, "RPBE": -1.34, "range": "0.56 eV, 33% of their mean size (0.16 eV without RPBE)", "signs": "agree"}, "clean": {"rev-vdW-DF2": -1.84, "r²SCAN+rVV10": -1.68, "optB88-vdW": -1.8, "RPBE": -1.34}}, "rise_from_the_clean_face_eV": {"rev-vdW-DF2": -0.06, "r²SCAN+rVV10": -0.06, "optB88-vdW": -0.09, "RPBE": 0.0, "range": "0.09 eV, of values near zero (0.03 eV without RPBE)", "signs": "too near zero to tell"}, "in_rev-vdW-DF2": {"bonded": "C to 1 Ru", "bonded_on_the_clean_face": "C to 1 Ru", "bonds_to_the_slab_Å": {"C1–Ru(s)": [2.19]}, "own_bonds_Å": {"C1–H2": 1.1, "C1–H3": 1.1, "C1–H4": 1.1}, "bader_charge_e": -0.27, "bader_charges_e": {"C1": -0.2, "H2": -0.03, "H3": -0.01, "H4": -0.03}, "work_function_eV": {"the_layer_alone": 4.26, "with_it": 4.27}, "wavenumbers_cm-1": "98 126 135 420 683 701 1130 1403 1404 2935 3008 3021", "to_the_nearest_spectators_Å": ["H4–H(l) 2.32", "H2–H(l) 2.35"], "structure_Å": "C1 0.00 0.00 1.90; H2 -0.41 0.94 2.30; H3 -0.62 -0.84 2.25; H4 1.02 -0.12 2.30; Ru(s) 0.01 0.01 -0.28; H(l) 2.34 -2.02 2.23; H(l) -2.68 1.52 2.23"}, "run_times": ["a search for a fragment's layers with the learned potential PET-MAD (124 atoms): 1,858 s on 16 vCPUs (AMD EPYC).", "anneals by molecular dynamics, and relaxations with a learned potential, and not DFT (84 atoms): 142 s on one shared H100.", "relaxations with a learned potential, and not DFT, 2 runs (84 to 88 atoms): 1 to 2 s each on one shared H100.", "rev-vdW-DF2 relaxation of a slab in our DFT code, 9 runs (84 to 88 atoms): 50 to 528 s each on 16 vCPUs (AMD EPYC, Intel Xeon).", "rev-vdW-DF2 single point on a slab in our DFT code, with a search for lower electronic states, 5 runs (84 to 88 atoms): 29 to 270 s each on 16 vCPUs (AMD EPYC, Intel Xeon).", "a search for a fragment's poses with the learned potential PET-MAD (68 atoms): 98 s on 16 vCPUs (AMD EPYC).", "a search for a fragment's poses among spectators with the learned potential PET-MAD (88 atoms): 254 s on 16 vCPUs (AMD EPYC).", "r²SCAN+rVV10 single point on a slab in our DFT code, with a search for lower electronic states, 2 runs (84 to 88 atoms): 74 to 279 s each on 16 vCPUs (AMD EPYC, Intel Xeon).", "optB88-vdW single point on a slab in our DFT code, with a search for lower electronic states, 2 runs (84 to 88 atoms): 29 to 34 s each on 16 vCPUs (AMD EPYC).", "RPBE single point on a slab in our DFT code, with a search for lower electronic states, 2 runs (84 to 88 atoms): 23 to 30 s each on 16 vCPUs (AMD EPYC, Intel Xeon).", "rev-vdW-DF2 force constants of an adsorbate by finite differences in our DFT code (88 atoms): 368 s on 16 vCPUs (Intel Xeon)."]}